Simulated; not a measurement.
{"formula": "YSc2Pd2", "space_group": "P4/mbm", "property": "Bader charges", "method": {"name": "r²SCAN, with Bader's analysis of the density", "program": "our DFT code", "known_error": "In our tests on over 100 crystals, our DFT code's and VASP's mean charges of an element differed by 0.01 e in the median, and by about 0.3 e at most, in perchlorates, where our DFT code's match a calculation with all the electrons."}, "notes": ["A Bader charge is not an oxidation state: in a salt it's usually smaller, and in an alloy it also counts how the atoms share the space.", "Our own script averages the atoms' charges, and gives any maximum of the density on a bond between two like atoms of a non-metal or metalloid to those atoms.", "Electrons between the atoms, as in an electride, count as an atom's unless the density has a maximum there."], "structure": {"cell": {"a": 7.548, "c": 3.71}, "sites": [["Y", "2a", 0, 0, 0], ["Sc", "4h", 0.1552, 0.6552, 0.5], ["Pd", "4g", 0.3653, 0.8653, 0]], "relaxed_in": "r²SCAN", "starting_structure": "a calculated one from the Alexandria database"}, "values": {"mean_charges_e": {"Y": 1.06, "Sc": 1.49, "Pd": -2.02}, "mean_basin_volumes_Å3": {"Y": 20.8, "Sc": 12.7, "Pd": 29.8}}, "ground_state": {"method": "r²SCAN", "program": "our DFT code", "energy_above_hull_meV_per_atom": 99, "magnetic_order": "none"}, "run_times": {"this_property": ["Our DFT code, r²SCAN single point with Bader charges (10 atoms, 400 k-points): 41 s on 4 vCPUs (Intel Xeon)."]}}